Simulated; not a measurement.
{"material": "amorphous Si₈₂Al₁₈ oxynitride with 68% N", "nominal_atomic_percent": {"Al": 7.42, "N": 39.96, "O": 18.81, "Si": 33.81}, "how_its_cells_were_made": "The learned potential PET-MAD-S 1.6 cooled 6 melts of about 98 atoms (starting temperature 3700 to 4000 K) at 82 to 89 K/ps, with its pressure corrected to DFT's, to 45% of their starting temperature, and then to 300 K in a few ps. VASP, in r²SCAN+rVV10 without spin, then relaxed each glass's atoms and volume at 0 K. Springs kept the hot anions from pairing. So fast a quench leaves more disorder than a real glass has, and the composition may really crystallise or unmix.", "cell": "Number 6 of 6. One cell's values scatter about the glass's.", "atoms_in_the_cell": {"Al": 7, "N": 39, "O": 18, "Si": 33}, "structure": {"method": "A learned potential's quench, last relaxed in r²SCAN+rVV10 by our DFT code.", "cubic_cell_side_angstrom": 10.299, "positions_angstrom": {"Al": [[2.52, 7.64, 3.77], [8.94, 4.07, 3.08], [10.02, 1.1, 7.36], [1.08, 9.56, 6.0], [7.65, 7.09, 3.8], [4.06, 6.49, 1.44], [6.14, 9.8, 5.4]], "N": [[6.72, 10.18, 2.01], [2.19, 9.03, 7.31], [4.64, 4.83, 8.1], [2.48, 8.98, 10.08], [4.44, 3.21, 10.17], [7.2, 4.26, 9.13], [1.87, 3.6, 4.95], [7.8, 4.73, 6.48], [0.62, 0.58, 8.92], [5.54, 2.46, 2.27], [7.39, 5.23, 3.72], [8.94, 7.6, 4.93], [4.51, 0.6, 0.55], [6.25, 8.47, 4.0], [5.76, 2.09, 8.02], [3.16, 6.19, 9.97], [7.26, 7.17, 1.96], [8.07, 4.29, 1.44], [3.32, 4.21, 2.54], [3.44, 1.59, 3.9], [0.34, 4.92, 2.61], [1.05, 1.58, 3.29], [2.11, 1.73, 0.81], [7.14, 8.9, 6.61], [3.69, 8.2, 5.08], [4.66, 6.38, 3.3], [4.71, 7.92, 7.72], [5.62, 6.2, 5.78], [3.23, 1.01, 8.58], [2.22, 7.1, 1.97], [9.78, 2.85, 10.01], [9.09, 10.05, 3.64], [1.1, 1.05, 6.01], [5.18, 3.79, 4.72], [2.41, 5.81, 4.42], [4.66, 10.29, 6.39], [7.16, 1.81, 0.01], [1.84, 3.87, 8.79], [4.8, 8.22, 1.28]], "O": [[10.07, 0.54, 1.21], [0.48, 6.78, 0.23], [1.1, 8.68, 4.41], [5.47, 5.14, 1.29], [6.48, 9.79, 9.0], [9.95, 3.04, 7.27], [6.62, 6.74, 8.36], [2.83, 9.82, 2.32], [2.55, 5.79, 7.12], [0.16, 5.28, 6.08], [8.5, 1.93, 2.77], [9.52, 5.1, 8.7], [8.3, 1.1, 7.77], [9.78, 9.42, 6.69], [9.26, 3.36, 4.67], [9.94, 7.63, 2.53], [8.81, 7.06, 7.62], [6.44, 1.08, 4.42]], "Si": [[8.69, 8.21, 6.51], [2.04, 9.98, 8.71], [0.48, 1.47, 0.05], [5.61, 3.65, 8.88], [8.11, 3.34, 0.02], [6.31, 8.49, 8.01], [1.75, 5.09, 5.88], [3.7, 8.82, 6.65], [8.06, 5.59, 8.09], [3.48, 1.78, 10.09], [7.62, 0.59, 3.26], [9.91, 0.98, 2.74], [3.7, 9.44, 0.93], [2.94, 5.1, 8.65], [6.21, 8.51, 2.14], [5.04, 2.23, 3.9], [2.04, 7.35, 0.16], [0.57, 6.47, 1.85], [6.01, 1.18, 1.12], [4.51, 1.11, 7.57], [2.48, 1.12, 2.45], [7.07, 1.07, 8.74], [0.2, 3.82, 8.77], [5.06, 7.36, 4.6], [9.35, 4.07, 6.09], [5.2, 6.3, 7.47], [7.0, 5.49, 1.96], [1.83, 1.91, 4.82], [1.77, 4.46, 3.39], [9.83, 8.51, 3.87], [6.59, 4.84, 5.23], [4.61, 3.7, 1.48], [4.04, 4.98, 3.99]]}}, "density": {"method": "The volume that VASP's r²SCAN+rVV10 gave after the learned potential's quench.", "known_error": "It was 4% from the measured density (root mean square) in 45 oxide glasses and dense films.", "g_per_cm3": 2.96}, "thermal_conductivity": {"method": "Calculated by the harmonic theory of Allen and Feldman, in r²SCAN+rVV10 without spin, by our plane-wave PAW DFT code. That relaxed the cell's atoms again at its volume, to 0.003 eV/Å, and found its force constants by perturbation theory, at 500 eV and Γ. They were interpolated to 4×4×4 wavevectors, with the long-ranged forces of the Born charges. A mode's diffusivity sums its couplings to the others by the heat flux, and we gave that sum's delta function a Gaussian's standard deviation of 1.8 meV, which is four spacings of the lower half of the modes. The modes have Bose–Einstein statistics, and the structure is frozen at every temperature. Anharmonicity, the long free paths of sound waves, any electrons' heat and a film's interfaces are left out.", "known_error": "It usually reads low, and it failed its check on films. For about 55 bulk oxide glasses at room temperature, it gave a median 0.8 of the measured value, and 0.65 to 1.1 for eight in ten. About a quarter of those were measured as diffusivities, which we multiplied by our own heat capacities. For 19 oxide and nitride films the median was 0.8 too, but that range was 0.5 to 1.6, and it predicted the changes between one laboratory's films no better than assuming none. In–Zn and In–Ga–Zn oxides read 0.45 to 0.75, and no oxide of Hf or Zr could be checked. Other temperatures are nearly unchecked, and the cold values can be much lower still, as Si₃N₄'s was at 100 K.", "cautions": ["Some of these results are doubtful; see the notes after them."], "at_300_k_w_per_m_k": 1.25, "along_x_y_and_z_at_300_k_w_per_m_k": [1.3, 1.26, 1.19], "by_temperature_w_per_m_k": {"100 K": 0.462, "150 K": 0.745, "200 K": 0.964, "250 K": 1.13, "300 K": 1.25, "400 K": 1.42, "500 K": 1.52, "600 K": 1.59}, "notes_on_the_results": {"cautions": ["In this cell, halving or doubling the Gaussian changes the value at 100 K by 17%."]}}, "dielectric_response": {"method": "Perturbation theory in r²SCAN+rVV10 by our DFT code, on a shifted 2×2×2 mesh, with the ions' part from the harmonic modes at Γ. One soft mode can dominate that part in a cell.", "known_error": "These weren't themselves checked against measurements. In 356 oxide cells both constants were a median 2% above those of a method in VASP, whose static constant erred by about 25% against measured oxides. That one was 1.6 to 1.8 times too high for five of nine films with much La or Zr, and only 0.4 to 0.6 of the four highest measured constants, those of Nb₂O₅, SrTa₂O₆, LaLuO₃ and a bismuth borate.", "electronic_dielectric_constant": 3.6, "static_dielectric_constant": 7.85, "mean_born_charges_e": {"Al": 2.89, "N": -2.32, "O": -1.96, "Si": 3.2}}, "run_times": ["r²SCAN+rVV10 relaxation, perturbation theory with a field and Allen–Feldman sums in our DFT code (97 atoms): 325 s on 16 vCPUs (AMD EPYC)."]}